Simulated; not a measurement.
{"formula": "Ti2Ga", "space_group": "P6_3/mmc", "property": "optical response and colour of a metal", "method": {"name": "r²SCAN", "program": "dft", "known_error": "In our tests on 21 metals, its reflectance near 633 nm missed the measured one by 4 percentage points in the median, but by 19 to 28 in copper, TiN and AuAl₂, and in an earlier test by 38 in VN."}, "notes": ["The spectrum is that of independent particles, without local fields or spin–orbit coupling. The free electrons' damping isn't calculated, but taken as 0.1 eV. The transitions between bands are smeared by 0.1 eV, and their lifetimes, which would smooth peaks and dips, are left out.", "A reflectance is a flat surface's at normal incidence, and the colour is that of its mirror reflection in daylight. They and ε are means over polarisations. The film is free-standing and has that mean ε, and the sunlight is AM1.5G. The sphere is far smaller than the wavelength, and a value for a range is a mean over photon energy.", "These are the figures of the magnetic order that is given, and can change much with that order. The plasma energy and colour can be far off if the moments are false. Its magnetic order, with its orbitals, has less symmetry than the structure, and so adds to any difference between polarisations. Domains, or warmth, would average that part out.", "The lowest plasmon is taken as the first energy at which ε₁ rises through zero with an ε₂ under 2, or under 5 if that zero is sharp. The strongest peak of energy loss can lie far higher. Over 8 eV ε₁ often grazes zero, so the plasmon can be many eV wide, and another zero could have counted. Its energy hasn't been tested against measurement.", "The remaining notes are on the crystal's structure and ground state.", "r²SCAN can give a metal moments that are too large, or that the real one lacks, and can choose the wrong order."], "caution": "The crystal's structure or ground state is in some doubt; see the notes after the results.", "structure": {"cell": {"a": 4.519, "c": 5.467}, "sites": [["Ti", "2a", 0, 0, 0], ["Ti", "2c", "1/3", "2/3", 0.25], ["Ga", "2d", "1/3", "2/3", 0.75]], "relaxed_in": "r²SCAN", "starting_structure": "a measured one from the Crystallography Open Database"}, "values": {"unscreened_plasma_energy_of_free_electrons_eV": 2.37, "least_unscreened_plasma_energy_over_polarisations_eV": 1.84, "polarisation_of_plasmon_and_onset": "along c", "lowest_plasmon_eV": 16.99, "interband_onset_eV": null, "reflectance_percent": {"450 nm": 51, "550 nm": 52, "633 nm": 56, "650 nm": 56}, "permittivity_at_633_nm": {"ε1": 1.2, "ε2": 25}, "interband_ε2": {"0.5 eV": 42, "0.75 eV": 41, "1 eV": 26, "1.25 eV": 24, "1.5 eV": 30, "2 eV": 24, "3 eV": 16, "5 eV": 7.2}, "colour_CIELAB": {"L*": 78, "a*": 2, "b*": 2, "C*": 3}, "sunlight_absorbed_by_an_opaque_piece_percent": 45, "daylight_through_a_10_nm_film_percent": 22, "width_of_hyperbolic_range_eV": 0.0, "absorption_of_a_small_sphere_in_water_um2_per_um3": {"400 to 700 nm": 13, "700 to 1350 nm": 4.3}, "mean_interband_ε2_from_800_to_2500_nm": 32}, "ground_state": {"method": "r²SCAN", "program": "dft", "energy_above_hull_meV_per_atom": 0, "magnetic_order": "ferromagnetic"}, "notes_on_the_results": {"notes": ["The free electrons' plasma energy is 2.37 eV (1.8 across c and 3.2 along c). The plasmon is given for light polarised along c, where the crystal conducts best. That polarisation's ε₁ first rises through zero at 0.40 eV, but with an ε₂ of 55 that is too damped to count as a plasmon. The lowest zero that is sharp, or has little loss, is the plasmon at 16.99 eV.", "Up to 8 eV, the mean ε₂ of the transitions between bands has local peaks of 30 at 1.5 eV and 8.9 at 5.8 eV. For light polarised along c, the ε₂ of the transitions between bands is already over 1 at 0.3 eV, the lowest energy that is looked at, so no onset is given. A clear window, in which it stays under 1 just above the plasmon, is looked for only where the plasmon lies under 5 eV.", "At 633 nm, depending on the polarisation, it reflects 59% across c and 50% along c, a contrast of 9 points.", "The absorption of a small sphere of it in water has no strong, clear peak between 0.5 and 5 eV, but rises to 66 μm² per μm³ by 5 eV. The sphere's plasmon needs ε₁ near −3.5 and a small ε₂.", "From 0.65 eV to 1.21 eV, ε₁ is negative for one polarisation and positive for another, and that is the widest of several such stretches. But to count as hyperbolic it has to be larger in size than ε₂ in both, and no such range is 0.05 eV wide. Within that stretch it comes nearest at 1.00 eV, where ε is 16 + 25i across c and −11 + 31i along c.", "The remaining notes are on the crystal's structure and ground state.", "In its magnetic order, a distortion shifts atoms by up to 0.06 Å, which is averaged out in the structure that is given."]}, "run_times": {"this_property": ["r²SCAN single point with independent-particle optics (6 atoms, 972 k-points, 50 empty bands, spin-polarised): 19 min on 4 vCPUs (AMD EPYC)."]}}